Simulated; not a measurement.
{"formula": "YbAgBi", "space_group": "P6_3mc", "property": "electric field gradients and quadrupole couplings", "method": {"name": "r²SCAN+rVV10", "program": "dft", "known_error": "In our tests on 74 crystals, 83 quadrupole couplings of various elements lay typically 10% from the measured ones, and within 25% four times in five, though small ones can be far off."}, "notes": ["The gradients are for atoms at rest. Vzz is the tensor's principal value of largest size. A coupling is the size of eQVzz/h, for the isotope's tabulated quadrupole moment Q (Stone, IAEA, INDC(NDS)-0833, 2021, and for Bi arXiv:2503.19488). The gradients are calculated with harder PAW data than usual, which can change the gradients at elements other than Bi by about a tenth.", "Spin–orbit coupling is left out, which can move the gradients at and beside Yb and Bi. In our tests it moved some heavy elements' by next to nothing, and Bi's in Bi₂Se₃ by over half.", "The remaining notes are on the crystal's structure and ground state.", "r²SCAN binds trivalent Yb too weakly, by about 0.6 eV for each Yb atom beyond its usual error, and divalent YbCl₂ by 0.4, in our tests against measurement."], "caution": "Some of these results are doubtful; see the notes after them.", "structure": {"cell": {"a": 4.817, "c": 7.593}, "sites": [["Yb", "2a", 0, 0, 0], ["Ag", "2b", "1/3", "2/3", 0.1827], ["Bi", "2b", "1/3", "2/3", 0.7793]], "relaxed_in": "r²SCAN+rVV10", "starting_structure": "a calculated one from the Materials Project"}, "values": {"sites": {"Yb": {"Vzz_1e21_V_per_m2": null}, "Ag": {"Vzz_1e21_V_per_m2": 1.54, "asymmetry": 0.0}, "Bi": {"Vzz_1e21_V_per_m2": -0.66, "asymmetry": 0.0, "Vzz_axis": "along c (towards a neighbouring Ag)", "isotope": "209Bi", "quadrupole_coupling_size_MHz": 6.78, "highest_NQR_line_MHz": 1.13}}}, "ground_state": {"method": "r²SCAN+rVV10", "program": "dft", "energy_above_hull_meV_per_atom": 16, "magnetic_order": "none"}, "notes_on_the_results": {"notes": ["In 10²¹ V/m², Vzz comes out as +1.3 (asymmetry 0.00) at Yb. That isn't given as a value, since the f shell may be partly filled, and this calculation can't be relied on for which of its orbitals are filled.", "At Bi, a coarser mesh of k-points changes the gradient by 16%.", "By Löwdin's projections, Bi's p orbital along the axis of Vzz holds 1.27 electrons, and the two across it 1.27 each on average. These counts move charge from anions to cations, so they compare only between sites with like neighbours, and to about 0.03 electron. In our tests an imbalance of under 0.2 electron followed the gradient poorly.", "At Ag, a coarser mesh of k-points may change the gradient by up to a quarter, or by 0.04 × 10²¹ V/m² where it is small.", "The remaining notes are on the crystal's structure and ground state.", "Learned potentials relaxed some other structures of this formula and put them higher, and DFT didn't calculate them, so one may still be lower.", "r²SCAN puts ytterbium's filled 4f states too high, which often closes a gap. In that functional the crystal's electrons nearly fill whole bands, so the real one may well be a semiconductor.", "Spin–orbit coupling takes the ground state's density of states at the Fermi level from 0.18 to 1.06 per eV per atom. So large a change may come from a sharp peak, and is then unreliable."]}, "run_times": {"this_property": ["r²SCAN+rVV10 single point with electric field gradients (6 atoms, 3,179 k-points, 800 eV cutoff): 52 s on 16 vCPUs (AMD EPYC).", "r²SCAN+rVV10 single point with electric field gradients (6 atoms, 1,521 k-points, 800 eV cutoff): 2.2 min on 4 vCPUs (AMD EPYC).", "r²SCAN+rVV10 single point (6 atoms, 700 k-points): 40 s on 4 vCPUs (AMD EPYC).", "Together these used 25 vCPU-minutes."]}}